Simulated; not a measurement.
{"formula": "Ca3Sc2(SeO3)6", "space_group": "R-3c", "property": "band gap under pressure", "method": {"name": "r²SCAN, from cells of slightly less and more volume with the shape and atoms relaxed, at 0 K", "program": "dft", "known_error": "In our tests of r²SCAN on nine mostly stiff crystals without moments, the gap's dE/d ln V was on average 1.0 eV from the measured one and its dE/dP 7 meV per GPa, though a soft crystal's error per GPa can be many times that."}, "notes": ["The remaining notes are on the crystal's structure and ground state.", "The gap in r²SCAN is typically 20 to 30% too narrow, by our tests."], "caution": "Some of these results are doubtful; see the notes after them.", "structure": {"cell": {"a": 8.612, "c": 40.181}, "sites": [["Ca", "18e", 0.4117, 0, 0.25], ["Sc", "6a", 0, 0, 0.25], ["Sc", "6b", 0, 0, 0], ["Se", "36f", 0.0146, 0.3013, 0.8022], ["O", "36f", 0.0643, 0.232, 0.3925], ["O", "36f", 0.0688, 0.2184, 0.0316], ["O", "36f", 0.1018, 0.2264, 0.2184]], "relaxed_in": "r²SCAN", "starting_structure": "a guess, made by putting other elements into another crystal's structure, and relaxing or resizing it with learned potentials"}, "values": {"gap_slope_with_pressure_meV_per_GPa": -20.2, "gap_slope_with_log_volume_eV": 0.98, "least_direct_gap_slope_with_log_volume_eV": 0.98, "hydrostatic_bulk_modulus_GPa": 48.7}, "ground_state": {"method": "r²SCAN", "program": "dft", "energy_above_hull_meV_per_atom": 0, "band_gap_eV": 4.35, "magnetic_order": "none"}, "notes_on_the_results": {"notes": ["With 2% less and more volume (steps of 0.02 in ln V), and the shape and atoms relaxed, the pressure changes by +1.04 and −0.91 GPa, which is a bulk modulus of 48.7 GPa. Each 1% of volume changes a by 0.15% and c by 0.70%.", "The r²SCAN gap changes by −18 meV when squeezed and by +21 meV when stretched, so dE/d ln V is 0.98 eV and dE/dP is −20.2 meV per GPa.", "The gap stays direct, so the least direct gap has nearly the same slope.", "A slope of under 1 eV in the volume is within the method's error, so even its sign is unsure."]}, "run_times": {"this_property": ["r²SCAN relaxation in a fixed cell, 5 runs (58 atoms, 49 k-points): from 23 s (2 steps) to 64 s (5 steps) on 16 vCPUs (Intel Xeon), summing to 4.1 min.", "r²SCAN single point with band energies, 3 runs (58 atoms, 16 k-points, bands at 23 k-points): 27 to 34 s each on 16 vCPUs (Intel Xeon), summing to 91 s.", "Together these used 90 vCPU-minutes."]}}